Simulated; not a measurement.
{"formula": "InRhTeO6", "space_group": "P-31c", "property": "orbital make-up of the electronic states", "method": {"name": "r²SCAN, with Löwdin's projections of the states", "program": "our DFT code", "known_error": "In our tests on 61 crystals, our DFT code and VASP agreed within 0.05 eV on a centre and 1 point on a share nine times in ten, but another choice of orbitals often changes a share by 10 to 60% of itself, and typically moves a centre by 0.1 eV, or by 0.3 for an early metal's d and 0.7 for a metal's p."}, "notes": ["Our DFT code projects the states on free atoms' orbitals, made orthogonal by Löwdin's method, and our own script averages over energy, so counts and shares are approximate.", "A shell's centre is the mean energy of the middle 80% of its filled states, over all its element's atoms, and its marks are the means around their 10% and 90% points. Its count includes its share of the bonds, so a formally empty shell has one too.", "What a shell has below the lowest energy that is counted, as in the 2s bands of N, O and F, is left out, so its count can be short.", "Energies are from the valence-band top, and states are counted down to −12 eV, or −17 for In 5s and Te 5s. A shell may have gaps between its marks, so its centre is a mean and needn't be a level. Weight in a distant band can pull a mark far out, and the centre too.", "The shares of the highest filled and the lowest empty state are means over any states that are degenerate with them. Those within 0.3 eV can differ, since a flatter band nearby can outweigh that state.", "The rest of the states lies in shells that aren't named, such as most elements' outer s, or in no orbital, as between the atoms. Most metals' empty p shells aren't projected on, so their neighbours' counts and shares take in part of that weight.", "These states are calculated without spin–orbit coupling, which would split In 5p and Te 5p.", "The remaining notes are on the crystal's structure and ground state.", "The gap of an oxide of Zn, Cd, In or tetravalent Sn in r²SCAN is often half the real one."], "structure": {"cell": {"a": 5.159, "c": 9.139}, "sites": [["In", "2b", 0, 0, 0], ["Rh", "2c", "1/3", "2/3", 0.25], ["Te", "2d", "2/3", "1/3", 0.25], ["O", "12i", 0.0122, 0.3589, 0.6335]], "relaxed_in": "r²SCAN", "starting_structure": "a calculated one from the Alexandria database"}, "values": {"filled_shells": {"In 5s": {"electrons_per_atom": 0.5, "centre_eV": -6.67, "lower_mark_eV": -9.0, "upper_mark_eV": -2.9}, "In 5p": {"electrons_per_atom": 0.7, "centre_eV": -5.3, "lower_mark_eV": -8.0, "upper_mark_eV": -2.6}, "Rh 4d": {"electrons_per_atom": 7.3, "centre_eV": -2.19, "lower_mark_eV": -6.2, "upper_mark_eV": -0.2}, "Te 5s": {"electrons_per_atom": 0.8, "centre_eV": -10.56, "lower_mark_eV": -11.6, "upper_mark_eV": -5.1}, "Te 5p": {"electrons_per_atom": 1.2, "centre_eV": -6.81, "lower_mark_eV": -7.8, "upper_mark_eV": -4.1}, "O 2p": {"electrons_per_atom": 4.9, "centre_eV": -4.07, "lower_mark_eV": -7.1, "upper_mark_eV": -1.7}}, "shares_within_0.3_eV_of_the_valence_band_top_percent": {"Rh 4d": 61, "O 2p": 36, "Te 5p": 1, "the rest": 1}, "shares_within_0.3_eV_of_the_conduction_band_bottom_percent": {"O 2p": 27, "In 5s": 25, "Te 5s": 16, "Rh 4d": 4, "In 5p": 1, "the rest": 27}, "shares_of_the_highest_filled_state_percent": {"Rh 4d": 58, "O 2p": 41, "the rest": 1}, "shares_of_the_lowest_empty_state_percent": {"In 5s": 27, "O 2p": 24, "Te 5s": 15, "Rh 4d": 5, "the rest": 30}}, "ground_state": {"method": "r²SCAN", "program": "our DFT code", "energy_above_hull_meV_per_atom": 0, "magnetic_order": "none"}, "run_times": {"this_property": ["Our DFT code, r²SCAN single point with density of states (18 atoms, 108 k-points, 1,014-point k-mesh for the density of states): 14 s on 16 vCPUs (AMD EPYC)."]}}